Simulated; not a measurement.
{"formula": "C18H20Ag2N8", "space_group": "P-1", "property": "effective masses", "method": {"name": "r²SCAN+rVV10 without spin–orbit coupling or phonons, as the bare bands' conductivity masses, averaged over each edge's carriers at 300 K", "program": "The DFT code and BoltzTraP2 26.3.1"}, "notes": ["A carrier's mass is the harmonic mean over directions.", "The distance to the next band is the least at one k-point, among the states within 0.1 eV of the edge.", "Values are capped at 50 mₑ. A heavier mass is only rough, and the interpolation's noise can make it far too light.", "Coordinates of k are in the reciprocal axes of the conventional cell.", "The remaining notes are on the crystal's structure and ground state.", "In a crystal of molecules, the gap in r²SCAN+rVV10 was typically 35 to 45% narrower than by G₀W₀ in our tests."], "caution": "The crystal's structure or ground state is in some doubt; see the notes after the results.", "structure": {"cell": {"a": 6.706, "b": 6.786, "c": 10.917, "alpha": 93.57, "beta": 96.48, "gamma": 70.72}, "sites": [["Ag", "2i", 0.2819, 0.0482, 0.4212], ["C", "2i", 0.0451, 0.6424, 0.0873], ["C", "2i", 0.1006, 0.2004, 0.5583], ["C", "2i", 0.146, 0.3013, 0.9862], ["C", "2i", 0.1918, 0.4432, 0.0737], ["C", "2i", 0.2283, 0.8068, 0.8244], ["C", "2i", 0.2163, 0.6345, 0.7311], ["C", "2i", 0.3928, 0.9304, 0.2563], ["C", "2i", 0.3958, 0.3822, 0.151], ["C", "2i", 0.5991, 0.4164, 0.3468], ["N", "2i", -0.0326, 0.2916, 0.6199], ["N", "2i", 0.4013, 0.4455, 0.2675], ["N", "2i", 0.4284, 0.8698, 0.1565], ["N", "2i", 0.4323, 0.7357, 0.8986], ["H", "2i", 0.0827, 0.7532, 0.1536], ["H", "2i", 0.1034, 0.8427, 0.8862], ["H", "2i", 0.0677, 0.6824, 0.6715], ["H", "2i", 0.262, 0.5361, 0.3018], ["H", "2i", 0.2591, 0.1461, 0.9778], ["H", "2i", 0.2148, 0.9498, 0.7777], ["H", "2i", 0.2235, 0.4954, 0.7788], ["H", "2i", 0.4425, 0.7746, 0.9911], ["H", "2i", 0.5829, 0.5611, 0.4007], ["H", "2i", 0.622, 0.2911, 0.4112]], "relaxed_in": "r²SCAN+rVV10", "starting_structure": "a measured one from the Crystallography Open Database"}, "values": {"electron_mass_mₑ": 4.2, "electron_masses_by_direction_mₑ": {"at 13° from the normal to the bc plane": 2.0, "at 12° from b": 4.5, "normal to the ab plane": "over 50"}, "electron_density_of_states_mass_mₑ": 4.6, "effective_density_of_conduction_states_at_300_K_per_cm3": 2.5e+20, "conduction_bottom_at": "zone-boundary point k = (0, 0.5, −0.5)", "distance_to_the_next_conduction_band_eV": 1.07, "hole_mass_mₑ": 5.7, "hole_masses_by_direction_mₑ": {"along a": 2.1, "at 28° from the normal to the ac plane": 36, "at 14° from [1−11]": "over 50"}, "hole_density_of_states_mass_mₑ": 8.2, "effective_density_of_valence_states_at_300_K_per_cm3": 5.9e+20, "valence_top_at": "zone-boundary point k = (0, 0.5, 0)", "distance_to_the_next_valence_band_eV": 0.62}, "ground_state": {"method": "r²SCAN+rVV10", "program": "dft", "energy_above_hull_meV_per_atom": 216, "magnetic_order": "none"}, "notes_on_the_results": {"notes": ["The conduction band comes within 0.02 eV of its bottom at the zone-boundary point k = (0, 0.5, 0) too.", "Electrons, whose edge lies at the zone-boundary point k = (0, 0.5, −0.5): 2.02 mₑ at 13° from the normal to the bc plane, 4.47 at 12° from b and 420 normal to the ab plane, with a harmonic mean of 4.16. Their band comes within 0.02 eV of that edge at the zone-boundary point k = (0, 0.5, 0), where the gap counts as direct. Their density-of-states mass, with all bands and valleys, is 4.60 mₑ. At the edge's own wavevector, the next band lies 1.25 eV higher. Among the states within 0.1 eV of the edge, that vertical distance falls to about 1.07 eV.", "Holes, whose edge lies at the zone-boundary point k = (0, 0.5, 0): 2.08 mₑ along a, 36.2 at 28° from the normal to the ac plane and 68 at 14° from [1−11], with a harmonic mean of 5.73. Their density-of-states mass, with all bands and valleys, is 8.20 mₑ. At the edge's own wavevector, the next band lies 0.78 eV lower. Among the states within 0.1 eV of the edge, that vertical distance falls to about 0.62 eV.", "The remaining notes are on the crystal's structure and ground state.", "The crystal's relaxation moved far from the starting structure.", "Its volume ends 10% smaller and its cell's b ends 7% shorter than in the measured structure from which it began. The calculation leaves out thermal and zero-point expansion."], "on_the_method": {"known_error": "We have no test on crystals of molecules or on bands as narrow as its electrons' and holes', whose masses depend strongly on the functional, and whose real carriers often hop as small polarons."}}, "run_times": {"this_property": ["r²SCAN+rVV10 single point with band energies, 5 runs (48 atoms, 24 k-points): from 16 s (bands at 62 k-points) to 35 s (bands at 320 k-points) on 16 vCPUs (AMD EPYC), summing to 2.0 min.", "BoltzTraP2, band interpolation and Boltzmann transport (48 atoms, 2 bands, 347 irreducible k-points): 6 s on 4 vCPUs (AMD EPYC).", "Together these used 33 vCPU-minutes."]}}